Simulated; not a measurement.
{"subject": "A step of wet etching: the Ti–O bond of TiF₃–OSi(OH)₃, attacked in water by OH⁻, with 3 further water molecules", "context": "The cluster is a free molecule that stands for one site of a silicate of Ti, with no lattice to hold it. A metal starts with at most four neighbours here, fewer than it has in many solids, and so may react far more easily than its film. Its levels include its uptake of water, which is taken to be fast, so they aren't like for like with a nonmetal's. It can take up only the case's own few waters, which it shares with any second metal, so it may still have too few. The etchant is met in TMAH, KOH and ammonia baths. Clusters and etchants are crossed systematically, so this needn't be a workable etch, and one step's rate isn't a film's etch rate.", "cluster_smiles": "O[Si](O)(O)[O:2][Ti:1]([F])([F])[F]", "etchant_smiles": "[OH-:3]", "numbered_atoms": "1 is the centre, 2 leaves it, and 3 or an atom like it attacks. Protons on N, O, S and halogens are free to move, so the names are of the starting forms.", "total_charge": -1, "method": {"search": "A learned potential (OrbMol-v2), with a correction for the solvent that we fitted to DFT, searched at random for the complexes, intermediates and saddles, with protons passing directly or by way of the other molecules. It kept only paths on which the named etchant breaks the named bond, though a water may bind the centre too, and which leave the cluster's other bonds whole. So an attack by another of the molecules, on another bond or on a capping group may be faster. It also left out structures with a further bridge to a metal, which can be much lower. Most of that search ran on a quicker network that we taught to copy the potential, which then refined the lowest. A second search tried more of the waters on each metal, and other ways of sharing them and their protons, at the minima and saddles of the likelier paths, and a third did so again at those that then seemed to decide the barrier. DFT converged those that seemed clearly lower, and ωB97M-V chose among them. B3LYP-D4 binds each of a metal's ligands about 10 kJ/mol more weakly than ωB97M-V. That, and its liking for H₃O⁺, were then allowed for in choosing those forms, the paths and the side wells. All structures are closed shells, so no path by way of radicals, or of the solid's own electrons and holes, was searched.", "structures_and_vibrations": "B3LYP-D4 in PySCF, in a C-PCM continuum of water with SMD's radii (but at least 2 Å for metals), then converged the lowest candidates, followed each saddle downhill to both its ends by relaxations in short steps, and gave the vibrations, by differences of its forces. Its basis is def2-SVP on H to F, and def2-TZVP on heavier atoms without the main groups' f functions, with diffuse functions on N, chalcogens and halogens. Every structure, vibration and energy here is from DFT or beyond. ", "energies": "Final energies are single points by PySCF, in the def2-TZVPD basis with density fitting, in SMD's continuum of water at 25 °C, with SMD18's radii for Br and I and at least 2 Å for each metal. Elements past Kr have def2's scalar-relativistic core potentials, and there is no other relativity, no spin–orbit coupling and no counterpoise correction. The second continuum is C-PCM, with 1.2 times the van der Waals radii (1.32 Å for H, and at least 2.4 Å for metals) and no surface tensions. The values in a vacuum are on the same structures. There most ions with two or more negative charges don't bind their last electrons, which only the basis holds in. CCSD(T) is a composite estimate of its basis limit in a vacuum, with ωB97M-V's solvation energy added: Hartree–Fock in quadruple zeta, MP2's correlation extrapolated from triple and quadruple zeta (both by PySCF), and Psi4's DLPNO-CCSD(T) less its local MP2 in triple zeta, with its normal cut-offs, but for a tight one on pairs and looser ones on triples. The bases are jun-cc-pV(n+d)Z for H, B to F and Al to Cl, cc-pwCVnZ for the d block, and aug-cc-pwCVnZ less its highest diffuse shell for the heavier p block, with core potentials from Cu on. The d block's outer cores and the heavier p block's d shells are correlated, and other cores are frozen. On 14 small reactions of ours, the local approximation was 0.014 eV (0.6% of their mean size) from canonical CCSD(T) on average, and at most 0.04 eV (3%), and bound every complex a little too weakly.", "charges_and_bond_orders": "Charges, Wiberg's bond orders (both in intrinsic atomic orbitals) and frontier levels are ωB97M-V's in SMD. Atoms are numbered by their lines in that point's own structure, and angles are in degrees.", "free_energies": "A free energy adds to each method's energy the zero-point and thermal terms of a rigid rotor and harmonic oscillator, with Grimme's free-rotor entropy for soft modes, at 1 mol/L. Each state is the lowest arrangement that was found for it, with no symmetry number or entropy of conformers, so values are for one bond. Changes of conformer and of hydrogen bonds, the moves of protons away from an intermediate's centre or within the reactants' and products' complexes, and a metal's uptake of water are all taken to be fast.", "barriers_and_rates": "The barrier is the largest rise in free energy along the path, from the separate reactants, their complex, or any intermediate that is reached before that rise's top. B3LYP-D4, with estimated thermal terms, judges which minima off the path are so reached. But where such a minimum seemed deep enough to raise the barrier, and its way in lay within about 30 kJ/mol of that top, ωB97M-V at 25 °C settles it for all methods. Every method's barrier is along the path that is lowest by ωB97M-V, which needn't be its own lowest. Rates are Eyring's, with no tunnelling or recrossing. The continuum is that of pure water at 25 °C at every temperature, which is a rough stand-in for a hot or concentrated bath, and its own entropy is counted in the energy. Bringing molecules together costs a gas's entropy here, so a barrier from the separate reactants probably grows too fast with temperature, by roughly 15 kJ/mol in 100 K, and these rates give no reliable activation energy."}, "known_errors": "These calculations missed their check against measurements, in every method. On 31 measured rates of molecules in water, ωB97M-V's barriers are 13 kJ/mol (17%) off on average, which is over a hundredfold in rate. It orders 49 of 53 clearly different pairs of molecules' rates rightly, but its differences are about as far off as the measured ones are large. Against 19 etch rates of Si, Ge and their compounds, each taken as one site's barrier, it's 27 kJ/mol (30%) off, and orders only 16 of 21 clear pairs rightly, so it doesn't predict selectivities. Its 22 activation energies are 30 kJ/mol (51%) too low on average. No molecule tested an oxidation, fluoride's attack on Si, or any bond of Si or Ge but Si–O, and nothing tested HfO₂, ZrO₂, a low-k film or any III–V compound but AlN. For metals, ωB97M-V's barriers are 15 kJ/mol (29%) too low on average for eight exchanges on dissolved Al and Ga. Against nine etch rates of metals' oxides they are 44 (54%) too low, and order only 8 of 14 clear pairs rightly. Water's own path also runs in such a bath, so a barrier above water's doesn't mean that this etchant slows the step. In our own tests, three new searches in place of the one, with an earlier and less thorough way of following them up, moved 102 barriers by 4 kJ/mol (6%) on average, 13 of them by over 10, and by at most 26. Converging and vibrating the structures again in a triple-zeta basis on every atom moved 21 smaller cases' barriers by 1.2 kJ/mol (1.4%) on average, and by at most 4. The forces leave out the grid's response. Adding it, on a finer grid, moved 34 structures' free energies by 0.3 kJ/mol on average (0.4% of a typical barrier), and by at most 3.", "separate_reactants": {"about": "The zero of every level is the cluster alone at 1 mol/L, and the etchant together with its waters at 1 mol/L, each in the continuum. Its metal has taken up no more water there, so the other levels include any that it then binds.", "cluster": {"centre": "Ti6", "centre's_charge": 1.73, "centre's_neighbours": [{"atoms": "Ti6–O5", "group": "O(Si), which leaves", "length_ang": 1.76, "bond_order": 1.07, "charge": -0.83, "hydrogen_bonds_accepted": 0}, {"atoms": "Ti6–F7", "group": "F", "length_ang": 1.775, "bond_order": 0.85, "charge": -0.47, "hydrogen_bonds_accepted": 0, "angle_from_the_leaving_atom": 109}, {"atoms": "Ti6–F8", "group": "F", "length_ang": 1.775, "bond_order": 0.85, "charge": -0.47, "hydrogen_bonds_accepted": 0, "angle_from_the_leaving_atom": 109}, {"atoms": "Ti6–F9", "group": "F", "length_ang": 1.776, "bond_order": 0.85, "charge": -0.47, "hydrogen_bonds_accepted": 0, "angle_from_the_leaving_atom": 109}], "highest_filled_eV": -11.649, "lowest_empty_eV": -0.108}, "etchant_with_its_waters": {"molecules": "OH⁻ + 3 H₂O", "highest_filled_eV": -9.85}}, "mechanism": "hydrolysis, in which the metal's uptake of water isn't counted as a step of its own", "lowest_path_found": [{"point": "the reactants' complex", "molecules": "SiTiH₆O₆F₃⁻ + 2 H₂O", "free_energy_at_25_C_kJ_per_mol": {"ωB97M-V": -108.6, "PBE0-D3(BJ)": -92.3, "r²SCAN-D4": -108.1, "LC-ωPBE-D3(BJ)": -90.4, "ωB97M-V in C-PCM": -125.4}, "energy_without_thermal_terms_by_ωB97M-V_kJ_per_mol": -191.6, "centre": "Ti6", "centre's_charge": 1.57, "centre's_neighbours": [{"atoms": "Ti6–O5", "group": "O(Si), which leaves", "length_ang": 1.875, "bond_order": 0.8, "charge": -0.93, "hydrogen_bonds_accepted": 0}, {"atoms": "Ti6–F7", "group": "F", "length_ang": 1.865, "bond_order": 0.66, "charge": -0.58, "hydrogen_bonds_accepted": 0, "angle_from_the_leaving_atom": 162}, {"atoms": "Ti6–F8", "group": "F", "length_ang": 1.902, "bond_order": 0.57, "charge": -0.57, "hydrogen_bonds_accepted": 1, "angle_from_the_leaving_atom": 90}, {"atoms": "Ti6–F9", "group": "F", "length_ang": 1.904, "bond_order": 0.57, "charge": -0.58, "hydrogen_bonds_accepted": 1, "angle_from_the_leaving_atom": 90}, {"atoms": "Ti6–O11", "group": "OH₂", "length_ang": 2.477, "bond_order": 0.16, "charge": -0.75, "hydrogen_bonds_accepted": 0, "angle_from_the_leaving_atom": 82}, {"atoms": "Ti6–O12", "group": "OH", "length_ang": 1.821, "bond_order": 1.01, "charge": -0.76, "hydrogen_bonds_accepted": 0, "angle_from_the_leaving_atom": 99}]}, {"point": "saddle 1", "what": "Between the two ends of its descents, Ti6–O5 breaks.", "unstable_mode_per_cm": "34i", "that_mode_mostly_changes": ["O5–Ti6"], "free_energy_at_25_C_kJ_per_mol": {"ωB97M-V": -83.9, "PBE0-D3(BJ)": -68.1, "r²SCAN-D4": -78.1, "LC-ωPBE-D3(BJ)": -71.4, "ωB97M-V in C-PCM": -93.9}, "energy_without_thermal_terms_by_ωB97M-V_kJ_per_mol": -172.4, "centre": "Ti6", "centre's_charge": 1.46, "centre's_neighbours": [{"atoms": "Ti6–O5", "group": "OH(Si), which leaves", "length_ang": 2.746, "bond_order": 0.07, "charge": -0.91, "hydrogen_bonds_accepted": 0}, {"atoms": "Ti6–F7", "group": "F", "length_ang": 1.909, "bond_order": 0.54, "charge": -0.6, "hydrogen_bonds_accepted": 1, "angle_from_the_leaving_atom": 77}, {"atoms": "Ti6–F8", "group": "F", "length_ang": 1.893, "bond_order": 0.57, "charge": -0.58, "hydrogen_bonds_accepted": 1, "angle_from_the_leaving_atom": 88}, {"atoms": "Ti6–F9", "group": "F", "length_ang": 1.914, "bond_order": 0.53, "charge": -0.59, "hydrogen_bonds_accepted": 1, "angle_from_the_leaving_atom": 76}, {"atoms": "Ti6–O10", "group": "O", "length_ang": 1.648, "bond_order": 1.89, "charge": -0.71, "hydrogen_bonds_accepted": 0, "angle_from_the_leaving_atom": 166}, {"atoms": "Ti6–O13", "group": "OH₂", "length_ang": 2.166, "bond_order": 0.29, "charge": -0.71, "hydrogen_bonds_accepted": 0, "angle_from_the_leaving_atom": 66}]}, {"point": "the products' complex", "molecules": "TiH₂O₂F₃⁻ + SiH₄O₄ + 2 H₂O", "free_energy_at_25_C_kJ_per_mol": {"ωB97M-V": -93.1, "PBE0-D3(BJ)": -85.5, "r²SCAN-D4": -94.2, "LC-ωPBE-D3(BJ)": -83.7, "ωB97M-V in C-PCM": -108.9}, "energy_without_thermal_terms_by_ωB97M-V_kJ_per_mol": -180.1, "centre": "Ti6", "centre's_charge": 1.53, "centre's_neighbours": [{"atoms": "Ti6–O5", "group": "OH(Si), which leaves", "length_ang": 5.908, "bond_order": 0, "charge": -0.92, "hydrogen_bonds_accepted": 0}, {"atoms": "Ti6–F7", "group": "F", "length_ang": 1.902, "bond_order": 0.55, "charge": -0.59, "hydrogen_bonds_accepted": 1}, {"atoms": "Ti6–F8", "group": "F", "length_ang": 1.865, "bond_order": 0.64, "charge": -0.59, "hydrogen_bonds_accepted": 0}, {"atoms": "Ti6–F9", "group": "F", "length_ang": 1.86, "bond_order": 0.66, "charge": -0.58, "hydrogen_bonds_accepted": 0}, {"atoms": "Ti6–O11", "group": "OH₂", "length_ang": 2.125, "bond_order": 0.33, "charge": -0.73, "hydrogen_bonds_accepted": 0}, {"atoms": "Ti6–O13", "group": "O", "length_ang": 1.678, "bond_order": 1.63, "charge": -0.75, "hydrogen_bonds_accepted": 2}]}], "barrier": {"at_25_C_kJ_per_mol": {"ωB97M-V": 24.7, "PBE0-D3(BJ)": 24.2, "r²SCAN-D4": 30.0, "LC-ωPBE-D3(BJ)": 19.0, "ωB97M-V in C-PCM": 31.5}, "range_over_the_methods_kJ_per_mol": 12.5, "that_range_as_percent_of_ωB97M-V's_barrier": 51, "by_ωB97M-V_it_runs": "from the reactants' complex to saddle 1", "its_parts_by_ωB97M-V_kJ_per_mol": {"energy_in_a_vacuum": 41.8, "the_continuum": -22.7, "zero_point_energy": 3.3, "thermal_enthalpy": -3.0, "minus_T_times_entropy": 5.1}, "the_same_rise_by_the_structures'_B3LYP-D4_kJ_per_mol": 24.1}, "rates": [{"celsius": 25, "barrier_by_ωB97M-V_kJ_per_mol": 24.7, "log10_of_the_rate_per_second_with_1_mol_per_L_of_etchant": {"ωB97M-V": 8.5, "PBE0-D3(BJ)": 8.5, "r²SCAN-D4": 7.5, "LC-ωPBE-D3(BJ)": 9.5, "ωB97M-V in C-PCM": 7.3}}, {"celsius": 80, "barrier_by_ωB97M-V_kJ_per_mol": 25.7, "log10_of_the_rate_per_second_with_1_mol_per_L_of_etchant": {"ωB97M-V": 9.1, "PBE0-D3(BJ)": 9.1, "r²SCAN-D4": 8.3, "LC-ωPBE-D3(BJ)": 9.9, "ωB97M-V in C-PCM": 8.1}}], "net_reaction": {"about": "That bond's reaction with the neutral reagent, between separate molecules in the continuum with no explicit water, each at 1 mol/L but for water, which is pure. Against eight measured equilibria, ωB97M-V's net reactions are 28 kJ/mol (109%) too favourable for the four in which HF replaces a borate's OH, and 6 (47%) off on average for the rest.", "smiles": "O + O[Si](O)(O)[O][Ti]([F])([F])[F] >> O[Si](O)(O)O + [OH][Ti]([F])([F])[F]", "free_energy_at_25_C_kJ_per_mol": {"ωB97M-V": -0.8, "PBE0-D3(BJ)": 1.4, "r²SCAN-D4": -0.6, "LC-ωPBE-D3(BJ)": 1.3, "CCSD(T)": 0.3, "ωB97M-V in C-PCM": 0.6}, "energy_without_thermal_terms_by_ωB97M-V_kJ_per_mol": 22.0}, "starts_in_the_search": 12381, "series": ["MF₃–OSi(OH)₃, in which what changes is the element M", "TiF₃–OSi(OH)₃ with each etchant"], "structures_ang": {"the separate cluster": ["O -1.096 0.666 -1.895", "Si -1.030 0.246 -0.325", "O -1.515 1.604 0.430", "O -1.903 -1.079 0.053", "O 0.498 -0.165 0.115", "Ti 2.173 -0.398 0.604", "F 3.035 -1.294 -0.663", "F 2.939 1.186 0.841", "F 2.221 -1.313 2.125", "H -0.870 0.013 -2.575", "H -1.592 1.612 1.396", "H -2.860 -1.077 -0.107"], "the reactants' complex": ["O -0.960 1.900 1.821", "Si 0.287 1.520 0.841", "O -0.047 2.063 -0.675", "O 1.626 2.334 1.337", "O 0.536 -0.084 0.803", "Ti 0.304 -1.755 -0.015", "F -0.298 -3.093 -1.165", "F -1.288 -2.035 0.985", "F 1.532 -1.270 -1.387", "O 1.845 1.207 -2.384", "O -1.254 -0.447 -1.429", "O 1.440 -2.740 1.013", "O -2.831 -0.038 1.894", "H -1.695 1.230 1.872", "H 0.665 1.881 -1.347", "H 2.015 2.101 2.194", "H 2.740 1.524 -2.189", "H -1.172 -0.692 -2.363", "H -1.001 0.497 -1.387", "H 1.582 -3.688 0.856", "H 1.823 0.276 -2.061", "H -3.531 0.114 1.241", "H -2.319 -0.805 1.546"], "saddle 1": ["O 2.328 1.991 1.502", "Si 1.143 1.578 0.446", "O 1.900 1.628 -0.993", "O -0.103 2.620 0.612", "O 0.496 0.089 0.712", "Ti -2.048 -0.743 0.095", "F -1.054 -2.373 0.045", "F -1.651 -0.416 -1.727", "F -2.252 1.134 0.411", "O -3.604 -1.284 0.120", "O 1.606 -2.231 0.020", "O 0.691 0.181 -2.896", "O -1.620 -0.770 2.218", "H 2.071 2.188 2.414", "H 1.473 1.129 -1.743", "H -0.992 2.196 0.539", "H -1.678 -1.631 2.665", "H 1.964 -2.211 -0.881", "H 0.665 -2.500 -0.082", "H 0.500 0.673 -3.709", "H -0.190 -0.043 -2.516", "H 1.039 -0.711 0.473", "H -0.683 -0.494 2.272"], "the products' complex": ["O -1.032 -2.195 0.483", "Si 0.468 -1.902 1.060", "O 0.489 -0.451 1.835", "O 1.619 -1.931 -0.099", "O 0.922 -3.109 2.066", "Ti -0.859 0.534 -2.231", "F 0.823 -0.341 -2.091", "F -1.749 2.022 -2.919", "F -1.296 -0.503 -3.712", "O 1.989 1.509 0.626", "O 0.281 2.063 -1.296", "O -1.739 0.994 1.551", "O -1.799 -0.057 -0.973", "H -1.412 -1.474 -0.086", "H -0.348 0.095 1.826", "H 1.435 -1.363 -0.882", "H 1.554 0.770 1.115", "H -0.186 2.872 -1.033", "H 0.947 1.849 -0.572", "H -1.532 1.941 1.536", "H -1.856 0.739 0.602", "H 0.471 -3.194 2.919", "H 2.811 1.133 0.276"]}, "run_times": ["search by a learned potential (OrbMol-v2) plus a model of solvation, 6 runs (11 to 23 atoms): 88 to 1,116 s each on 16 vCPUs (AMD EPYC).", "convergence of saddles, with the descents to their ends, by B3LYP-D4 in C-PCM water, in PySCF, 3 runs (23 atoms): 541 to 657 s each on 8 vCPUs (AMD EPYC, Intel Xeon).", "relaxation of the lowest candidates by B3LYP-D4 in C-PCM water, in PySCF, 4 runs (12 to 23 atoms): 440 to 824 s each on 8 vCPUs (AMD EPYC, Intel Xeon).", "vibrations by B3LYP-D4 in C-PCM water, in PySCF, 5 runs (12 to 23 atoms): 211 to 1,499 s each on 16 vCPUs (AMD EPYC, Intel Xeon).", "def2-TZVPD single points in PySCF, in four functionals in SMD water, and in ωB97M-V also in C-PCM and a vacuum, 6 runs (23 atoms): 554 to 816 s each on 8 vCPUs (AMD EPYC, Intel Xeon).", "relaxation of the lowest candidates by B3LYP-D4 in C-PCM water, in PySCF, 4 runs (3 to 11 atoms): 17 to 108 s each on 4 vCPUs (AMD EPYC).", "vibrations by B3LYP-D4 in C-PCM water, in PySCF, 4 runs (3 to 11 atoms): 7 to 101 s each on 4 vCPUs (AMD EPYC).", "search by a learned potential (OrbMol-v2) plus a model of solvation, 3 runs (3 to 9 atoms): 10 to 208 s each on 4 vCPUs (AMD EPYC).", "def2-TZVPD single points in PySCF, in four functionals in SMD water, and in ωB97M-V also in C-PCM and a vacuum, 5 runs (3 to 12 atoms): 18 to 465 s each on 4 vCPUs (AMD EPYC, Intel Xeon)."]}